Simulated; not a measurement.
{"material": "amorphous SiO₂/largely crystalline HfO₂ with an oxide layer of 75% Ba and 25% Y", "family": "dipole layers between amorphous silica and largely crystalline hafnia", "design": {"dopant": "Ba", "codopant": "Y", "share": 25}, "added_cations_1e14_per_cm2": {"Ba": 5.44, "Y": 1.81}, "method": "Learned potentials made this structure. NEP89 quenched the two films, and PET-MAD relaxed them, and then, with every mass set to 25 u, melted the middle of the stack at 5000 K, held it at 3200 K for 4.5 ps, cooled it to 1400 K in 9 ps and then to 100 K, and relaxed it. r²SCAN at 500 eV (PAW, Γ point, dipole correction) then relaxed it for up to 12 steps, towards 0.12 eV/Å. Atoms tagged 0 stayed where the potentials put them, and those tagged 2 moved as one body. The undoped stacks' and crystalline oxides' values were calculated beforehand in the DFT code, with the same PAW files. A threshold shift is the vacuum step of a blank, which is the same stack with a layer of HfO₂, less this stack's.", "check_against_measurements": "This method missed its check: for six elements, differences between mean shifts were 0.32 V off, where 0.25 was allowed and predicting no change gives 0.44. That supports a large change's direction, and not its size. The other quantities are unchecked. No measured shift was compared for Ba. Measured with Y alone, in other stacks: −0.14 V for 0.1 nm of its oxide, and −0.22 V for 0.7 nm (Zheng et al., IEEE Transactions on Electron Devices, 2022).", "limits": "There is no silicon channel, gate metal or fixed charge, and the layer was put at the interface by hand. The potentials have no explicit long-range electrostatics. PET-MAD's energies favour large dipoles more than r²SCAN's do, so it probably exaggerates differences between layers. The slab's free faces can set its gap. The melt's height is fixed by an assumed volume for each oxide, which the added thickness mostly repeats.", "note": "This is one small glass. Its step scatters from glass to glass by 0.6 to 1.2 V, depending on the layer, so only the mean of many is a prediction. A state's shares are as the DFT code divides it among the atoms, and another division would give other shares.", "zero_of_the_shifts": "The blank only adds HfO₂ to HfO₂, which should shift nothing, yet its vacuum step lies 0.26 ± 0.05 V from that of the stack with no layer, for an unknown cause. So the zero of these shifts is unsure by about that much, and those from the blank were mostly more negative than the measured ones.", "threshold_shift_of_all_cells_V": {"mean": -1.22, "standard_error": 0.086, "cells": 128, "mean_from_the_stack_with_no_layer": -0.955}, "r2SCAN": {"vacuum_step_hafnia_less_silica_eV": 1.278, "slab_gap_eV": 3.279, "highest_filled_state_shares": {"O": 0.95, "Si": 0.0, "Hf": 0.05, "Ba": 0.0, "Y": 0.0}, "lowest_empty_state_shares": {"O": 0.68, "Si": 0.28, "Hf": 0.0, "Ba": 0.04, "Y": 0.0}, "threshold_shift_V": -1.732, "largest_force_left_eV_per_angstrom": 0.1, "dopants": {"Ba": {"effective_coordination_number": 5.12, "oxygen_bond_angstrom": 2.697, "share_of_its_oxygens_on_Si": 0.54, "share_of_its_oxygens_on_Hf": 0.58}, "Y": {"effective_coordination_number": 5.29, "oxygen_bond_angstrom": 2.251, "share_of_its_oxygens_on_Si": 0.5, "share_of_its_oxygens_on_Hf": 0.5}}, "Si_O_Si_bridges": 41, "oxygens_on_one_Si": 14, "O_O_bonds": 0}, "structure_from_the_learned_potentials": {"cell_angstrom": [10.5, 10.5, 30.0], "elements": "O O Si Si Si O O O Si O O Si O O Si O Si O Si Si O O O O O Si O Si O O O O Si O Si Si O O Si O O O O Si O O O O O O Si O O Si O O O O O O Si O Si O Si Si O O O Si Si O O O O O O O Hf O O Hf O Hf O Hf Hf O Hf O Hf Hf O O Hf O O O Hf O O O O O O Hf O O Hf O O Hf O O Hf O Hf O Hf O Hf Hf Hf O Hf O Hf O O O Hf O O O O O O O O O Hf O O Hf Ba O Ba Ba O O Ba O Y O Y Ba O Ba O O O", "tags": "11100011100110011011101000011110000000100010011110101111001111101011100022111121112122111221121122212221122111211111211112212211121212112211111211111111111111111", "positions_angstrom": [[4.369, 8.679, 10.259], [0.022, 0.851, 9.964], [0.97, 6.537, 11.24], [5.177, 0.056, 6.976], [10.236, 8.836, 7.362], [8.065, 0.122, 8.675], [7.416, 0.785, 13.526], [1.711, 2.622, 10.414], [8.073, 2.099, 12.85], [1.141, 4.42, 7.755], [4.697, 5.555, 5.795], [5.612, 2.121, 11.311], [9.597, 1.906, 12.42], [2.021, 5.082, 5.39], [1.091, 3.98, 6.189], [2.086, 7.698, 11.545], [4.032, 9.927, 16.059], [6.965, 6.523, 6.939], [9.306, 10.265, 9.697], [4.838, 4.468, 9.585], [1.054, 6.174, 9.614], [5.476, 10.496, 8.539], [8.194, 6.914, 9.348], [4.266, 1.364, 6.577], [8.49, 2.088, 6.946], [3.159, 6.142, 5.921], [2.283, 10.496, 5.605], [4.558, 10.265, 9.915], [1.11, 5.254, 12.157], [5.543, 0.484, 11.012], [5.664, 5.376, 10.642], [9.384, 10.019, 6.566], [2.674, 8.983, 6.119], [4.204, 9.258, 6.696], [2.622, 1.268, 6.589], [8.585, 3.684, 6.602], [8.774, 4.814, 7.783], [2.877, 6.382, 7.508], [1.743, 1.217, 9.71], [6.706, 0.15, 6.37], [2.934, 7.616, 5.237], [1.292, 8.655, 6.95], [1.266, 0.884, 14.489], [8.154, 0.487, 7.097], [1.854, 2.555, 6.01], [8.618, 9.32, 10.871], [3.27, 4.827, 9.474], [2.411, 9.565, 16.041], [5.003, 2.921, 10.039], [9.471, 7.399, 7.169], [6.913, 4.452, 14.414], [7.084, 4.106, 6.011], [7.228, 7.238, 11.729], [1.414, 0.425, 16.012], [7.205, 2.481, 11.45], [4.886, 8.884, 15.167], [10.009, 3.853, 5.756], [5.543, 4.683, 8.159], [3.636, 9.486, 12.702], [9.916, 7.122, 11.355], [8.494, 7.647, 10.782], [6.158, 5.344, 13.258], [3.62, 8.285, 11.683], [2.164, 1.002, 8.149], [5.919, 6.26, 11.971], [2.068, 5.464, 8.571], [2.118, 1.512, 17.014], [5.836, 3.591, 15.218], [3.03, 0.324, 10.243], [8.352, 6.4, 7.801], [6.032, 5.204, 6.685], [10.206, 9.215, 8.942], [9.412, 3.353, 23.118], [1.906, 10.214, 22.5], [10.074, 1.801, 21.331], [9.78, 2.975, 16.911], [0.618, 2.076, 18.995], [0.523, 4.69, 18.975], [3.348, 8.614, 22.948], [0.259, 8.377, 20.423], [7.804, 4.38, 21.239], [9.511, 1.252, 17.918], [9.99, 8.697, 24.763], [6.032, 3.815, 21.83], [1.936, 1.619, 24.424], [3.117, 1.577, 22.762], [6.081, 0.4, 18.659], [4.446, 9.697, 17.64], [6.202, 7.438, 20.715], [4.166, 3.396, 22.914], [8.723, 1.434, 22.914], [0.592, 0.025, 20.729], [3.035, 8.116, 21.063], [6.847, 4.77, 23.659], [5.977, 10.39, 21.831], [4.742, 4.994, 17.3], [9.803, 7.047, 22.877], [7.249, 7.76, 24.689], [5.974, 6.634, 23.738], [4.328, 0.89, 15.391], [9.917, 10.188, 22.623], [1.541, 3.569, 22.625], [2.017, 8.665, 24.578], [6.812, 1.884, 22.062], [2.282, 1.86, 20.909], [0.663, 6.94, 24.338], [1.76, 6.829, 22.639], [4.813, 1.079, 20.346], [3.461, 8.524, 19.199], [2.579, 4.992, 20.832], [1.929, 5.044, 24.647], [3.097, 1.515, 19.028], [7.503, 6.803, 19.408], [4.876, 6.969, 19.147], [1.099, 3.694, 17.282], [2.914, 3.501, 18.419], [8.756, 5.257, 22.879], [9.627, 10.454, 19.427], [0.74, 3.441, 20.659], [9.046, 7.324, 17.194], [1.166, 6.603, 20.577], [3.06, 5.19, 22.939], [0.548, 3.402, 24.319], [5.08, 5.803, 21.856], [8.419, 8.557, 23.284], [9.932, 1.437, 24.606], [4.32, 3.22, 16.462], [10.336, 5.184, 21.294], [10.402, 0.038, 16.538], [7.416, 10.35, 23.282], [3.973, 5.146, 19.204], [9.953, 5.228, 24.659], [7.58, 9.112, 21.079], [5.433, 8.405, 22.501], [7.47, 6.886, 22.307], [2.651, 3.78, 15.6], [3.978, 6.78, 24.0], [4.344, 0.038, 23.186], [2.33, 6.879, 18.839], [5.365, 9.268, 20.025], [9.6, 6.339, 15.682], [7.624, 1.706, 18.49], [5.38, 3.992, 19.934], [0.724, 10.287, 24.212], [9.844, 9.932, 13.684], [4.778, 2.223, 12.668], [9.896, 3.636, 10.557], [6.306, 7.37, 16.881], [4.541, 7.06, 12.291], [10.476, 7.538, 14.461], [7.933, 4.367, 18.731], [2.211, 10.188, 19.354], [8.863, 8.453, 19.103], [7.321, 9.569, 17.901], [5.258, 0.154, 13.562], [2.41, 6.745, 14.771], [0.692, 5.368, 16.189], [2.164, 2.795, 13.126], [4.808, 1.773, 17.839], [7.741, 5.518, 15.322], [8.0, 3.489, 13.703]]}, "structure_after_r2SCAN": {"cell_angstrom": [10.5, 10.5, 30.0], "elements": "O O Si Si Si O O O Si O O Si O O Si O Si O Si Si O O O O O Si O Si O O O O Si O Si Si O O Si O O O O Si O O O O O O Si O O Si O O O O O O Si O Si O Si Si O O O Si Si O O O O O O O Hf O O Hf O Hf O Hf Hf O Hf O Hf Hf O O Hf O O O Hf O O O O O O Hf O O Hf O O Hf O O Hf O Hf O Hf O Hf Hf Hf O Hf O Hf O O O Hf O O O O O O O O O Hf O O Hf Ba O Ba Ba O O Ba O Y O Y Ba O Ba O O O", "tags": "11100011100110011011101000011110000000100010011110101111001111101011100022111121112122111221121122212221122111211111211112212211121212112211111211111111111111111", "positions_angstrom": [[4.448, 8.696, 10.324], [0.041, 0.864, 9.953], [0.971, 6.575, 11.198], [5.177, 0.056, 6.976], [10.236, 8.836, 7.362], [8.065, 0.122, 8.675], [7.308, 0.884, 13.614], [1.768, 2.607, 10.454], [8.007, 2.171, 12.93], [1.141, 4.42, 7.755], [4.697, 5.555, 5.795], [5.595, 2.184, 11.324], [9.513, 1.893, 12.477], [2.021, 5.082, 5.39], [1.091, 3.98, 6.189], [2.142, 7.681, 11.469], [4.132, 10.374, 16.243], [6.965, 6.523, 6.939], [9.319, 10.278, 9.704], [4.836, 4.497, 9.587], [1.055, 6.218, 9.566], [5.476, 10.496, 8.539], [8.193, 6.937, 9.333], [4.266, 1.364, 6.577], [8.49, 2.088, 6.946], [3.159, 6.142, 5.921], [2.283, 10.496, 5.605], [4.584, 10.274, 9.942], [1.066, 5.248, 12.057], [5.539, 0.55, 11.02], [5.635, 5.433, 10.626], [9.384, 10.019, 6.566], [2.674, 8.983, 6.119], [4.204, 9.258, 6.696], [2.622, 1.268, 6.589], [8.585, 3.684, 6.602], [8.774, 4.814, 7.783], [2.877, 6.382, 7.508], [1.767, 1.212, 9.733], [6.706, 0.15, 6.37], [2.934, 7.616, 5.237], [1.292, 8.655, 6.95], [1.442, 1.321, 14.65], [8.154, 0.487, 7.097], [1.854, 2.555, 6.01], [8.612, 9.353, 10.855], [3.261, 4.827, 9.471], [2.504, 10.084, 16.344], [5.021, 2.954, 10.021], [9.471, 7.399, 7.169], [7.075, 4.671, 14.467], [7.084, 4.106, 6.011], [7.225, 7.301, 11.684], [1.589, 0.997, 16.215], [7.163, 2.589, 11.532], [4.83, 9.206, 15.349], [10.009, 3.853, 5.756], [5.543, 4.683, 8.159], [3.628, 9.444, 12.78], [9.929, 7.158, 11.313], [8.508, 7.692, 10.766], [6.315, 5.371, 13.192], [3.65, 8.275, 11.718], [2.164, 1.002, 8.149], [5.955, 6.3, 11.956], [2.068, 5.464, 8.571], [2.305, 2.105, 17.172], [5.947, 4.003, 15.378], [3.037, 0.275, 10.224], [8.352, 6.4, 7.801], [6.032, 5.204, 6.685], [10.206, 9.215, 8.942], [9.674, 3.939, 23.258], [2.168, 10.799, 22.639], [10.322, 2.336, 21.455], [9.956, 3.646, 17.019], [0.749, 2.838, 19.093], [0.803, 5.401, 19.194], [3.611, 9.2, 23.088], [0.471, 8.918, 20.501], [8.057, 4.967, 21.36], [9.697, 1.926, 18.088], [10.252, 9.283, 24.903], [6.292, 4.41, 21.987], [2.199, 2.204, 24.564], [3.38, 2.163, 22.901], [6.314, 0.974, 18.774], [4.688, 10.209, 17.768], [6.506, 8.059, 20.849], [4.428, 3.981, 23.054], [8.985, 2.02, 23.054], [0.809, 0.492, 20.903], [3.282, 8.726, 21.206], [7.109, 5.356, 23.799], [6.247, 10.988, 21.98], [4.95, 5.599, 17.428], [10.065, 7.633, 23.017], [7.511, 8.346, 24.829], [6.236, 7.22, 23.878], [4.425, 1.242, 15.438], [10.179, 10.774, 22.763], [1.803, 4.155, 22.765], [2.28, 9.251, 24.718], [7.06, 2.475, 22.208], [2.517, 2.491, 21.042], [0.925, 7.526, 24.478], [2.022, 7.415, 22.779], [5.031, 1.687, 20.482], [3.701, 9.108, 19.361], [2.847, 5.605, 20.977], [2.191, 5.63, 24.787], [3.36, 2.1, 19.229], [7.798, 7.45, 19.484], [5.145, 7.554, 19.318], [1.277, 4.338, 17.497], [3.161, 4.085, 18.557], [9.018, 5.843, 23.019], [9.938, 11.044, 19.498], [0.935, 4.008, 20.852], [9.109, 7.929, 17.03], [1.383, 7.128, 20.687], [3.322, 5.776, 23.079], [0.811, 3.988, 24.459], [5.353, 6.392, 21.995], [8.681, 9.142, 23.424], [10.194, 2.023, 24.746], [4.448, 3.823, 16.666], [10.584, 5.754, 21.489], [10.553, 0.662, 16.72], [7.678, 10.936, 23.422], [4.211, 5.75, 19.379], [10.215, 5.814, 24.799], [7.843, 9.739, 21.177], [5.695, 8.991, 22.641], [7.736, 7.487, 22.434], [2.794, 4.388, 15.758], [4.24, 7.366, 24.139], [4.606, 0.624, 23.326], [2.615, 7.467, 18.954], [5.629, 9.874, 20.14], [9.741, 6.743, 15.685], [7.83, 2.314, 18.711], [5.631, 4.592, 20.068], [0.986, 10.873, 24.352], [9.873, 10.325, 14.177], [4.727, 2.313, 12.654], [9.961, 3.605, 10.663], [6.469, 7.888, 17.018], [4.572, 7.059, 12.345], [10.638, 7.879, 14.43], [8.1, 4.976, 18.882], [2.459, 10.791, 19.524], [9.133, 9.069, 19.038], [7.557, 10.204, 17.929], [5.162, 0.298, 13.628], [2.634, 7.35, 15.103], [0.866, 6.035, 16.45], [2.346, 3.23, 13.322], [5.026, 2.305, 17.928], [7.951, 5.806, 15.226], [8.041, 3.526, 13.842]]}, "run_times": ["melt and quench of 2 cells with the learned potential PET-MAD, 64 runs (161 atoms): 1,936 to 6,638 s each on 4 vCPUs (AMD EPYC, Intel Xeon).", "r²SCAN relaxation, 128 runs (161 atoms): 107 to 960 s each on 16 vCPUs (AMD EPYC, Intel Xeon).", "HSE06 single point, 4 runs (161 atoms): 423 to 945 s each on 16 vCPUs (AMD EPYC, Intel Xeon)."]}